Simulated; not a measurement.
{"formula": "SrPdIrO6", "space_group": "P-31c", "property": "magnetocrystalline anisotropy and orbital moments", "method": {"name": "r²SCAN with spin–orbit coupling, in the projected form, by second variation", "program": "dft", "known_error": "Our tests hardly cover such a crystal, and so don't give its error. r²SCAN has no unique form for spins that can tilt. On 60 random magnets with small cells, in the DFT code but with older PAW data and coarser k-meshes, the spin–orbit part in its multicollinear form, which we trust less, differed from the projected form's by a median of 21%, and had the other sign for 6. In the projected form, second variation came within 10% of self-consistent runs for 56 of the 58 of those that had both."}, "notes": ["With so heavy an element, second variation can be a third off a self-consistent result.", "With 4d and 5d ions we have set three insulators against measurements, whose sizes are uncertain by a factor of two or three. For SrRu₂O₆ and NaOsO₃ r²SCAN gave the measured easy axis, but a smaller size, by up to about five times, or fifteen with canting left out. For (NH₄)₂ReF₆, with rubidium standing in for its ammonium, it gave about twice the size that a powder's susceptibility suggests, and the other sign.", "The anisotropy is for 0 K, and includes the dipolar energy. We haven't tested the orbital moments against measurements.", "The remaining notes are on the crystal's structure and ground state.", "The magnetic orders were compared without spin–orbit coupling, which is strong on Ir, and can change which is lowest.", "r²SCAN can choose the wrong magnetic order, or give one to a crystal that really has none."], "caution": "Some of these results are doubtful; see the notes after them.", "values": {"anisotropy_constant_MJ_per_m3": 27.1, "anisotropy_energy_meV_per_magnetic_atom": 21, "easy_axis": "c", "direction_is_clear_of_the_known_error": null, "orbital_moments_μB": {"spins along c": {"Pd": 0.009, "Ir": -0.028, "O": 0.016}, "spins along [1 −1 0]": {"Pd": 0.009, "Ir": -0.002, "O": 0.012}}}, "structure": {"cell": {"a": 5.199, "c": 10.728}, "sites": [["Sr", "2b", 0, 0, 0], ["Pd", "2c", "1/3", "2/3", 0.25], ["Ir", "2d", "2/3", "1/3", 0.25], ["O", "12i", 0.0093, 0.3746, 0.6504]], "relaxed_in": "r²SCAN", "starting_structure": "a calculated one from the Alexandria database"}, "ground_state": {"method": "r²SCAN", "program": "dft", "energy_above_hull_meV_per_atom": 0, "magnetic_order": "antiferromagnetic"}, "notes_on_the_results": {"notes": ["Its anisotropy is larger than any that has been measured without f electrons, so it is probably much too high.", "In the calculated order, spins are parallel out to 5.20 Å, and opposed in all of the Ir–Ir pairs at 6.15 Å and in all at 8.05 Å. The real crystal's pattern can be another.", "These values may be far off, even in sign, since it is an insulator whose Ir has a d orbital of the minority spin that is 54% full.", "Spin–orbit coupling is added to the collinear state by second variation. In r²SCAN the spin moments within atomic spheres are Pd ±0.07, Ir ±1.07, O ±0.20 μB. Without spin–orbit coupling, and on a rough k-mesh, the gap is about 0.7 eV.", "The easy axis comes out as c. Spins at right angles to it, along [1 −1 0], cost 21.24 meV per magnetic atom more, so K = 27.10 MJ/m³, to within about 0.03 from the k-points and their smearing.", "In meV per magnetic atom, the energy along [1 −1 0] less that along c is made of +21.27 from spin–orbit coupling in second variation and −0.03 from the dipolar fields between the atoms (without a sample's shape). Half the change in each element's spin–orbit energy is Sr +0.00, Pd +1.12, Ir +20.51, O +0.38. That splits what two elements cause together equally between them, and would add up to the first part if second order were exact.", "Orbital moments are means over a site's atoms, projected on orthogonalised (Löwdin) atomic orbitals, in second variation, and positive where parallel to the atom's spin.", "The dipolar part is summed over the spin density of the run without spin–orbit coupling. It leaves out each atom's field on itself, taking an atom to be all the points that lie nearest to it.", "In its projected form, r²SCAN sees the spin density only along the direction that is being tested, so a tilt of the spins away from that direction has no exchange field.", "The finest k-mesh has 600 points, with a smearing of 0.05 eV. The directions are compared by their free energies at that smearing. The PAW data and the cutoff, of 627 eV, are the defaults of the DFT code.", "The remaining notes are on the crystal's structure and ground state.", "Without a U, the gap in r²SCAN of a compound with moments on an open d shell can be several times too narrow."]}, "run_times": {"this_property": ["r²SCAN single point (18 atoms, 75 k-points, spin-polarised): 71 s on 4 vCPUs (Intel Xeon).", "NumPy and SciPy, dipolar sum over the spin density: 38 s on 4 vCPUs (Intel Xeon).", "r²SCAN single point with force-theorem magnetic anisotropy, continued from the converged state (18 atoms, 75 k-points, 600-point k-mesh for the non-self-consistent bands, spin-polarised): 9.1 min on 4 vCPUs (Intel Xeon).", "Together these used 44 vCPU-minutes."]}}